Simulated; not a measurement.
{"formula": "MgCrF6", "space_group": "R-3", "property": "Bader charges", "method": {"name": "r²SCAN+U (U = 1 eV on Cr), with Bader's analysis of the density", "program": "our DFT code", "known_error": "In our tests on over 100 crystals, our DFT code's and VASP's mean charges of an element differed by 0.01 e in the median, and by about 0.3 e at most, in perchlorates, where our DFT code's match a calculation with all the electrons."}, "notes": ["A Bader charge is not an oxidation state: in a salt it's usually smaller, and in an alloy it also counts how the atoms share the space.", "Our own script averages the atoms' charges, and gives any maximum of the density on a bond between two like atoms of a non-metal or metalloid to those atoms.", "The remaining notes are on the crystal's structure and ground state.", "In our tests on five chlorides and bromides, the gap in r²SCAN with a U was up to 1.5 eV too narrow. We have tested no fluoride, whose gap may be several eV too narrow.", "r²SCAN+U can choose the wrong magnetic order, or give one to a crystal that really has none."], "structure": {"cell": {"a": 5.018, "c": 13.209}, "sites": [["Mg", "3a", 0, 0, 0], ["Cr", "3b", 0, 0, 0.5], ["F", "18f", 0.0164, 0.3966, 0.2468]], "relaxed_in": "r²SCAN+U (U = 1 eV on Cr)", "starting_structure": "a measured one from the Crystallography Open Database"}, "values": {"mean_charges_e": {"Mg": 1.81, "Cr": 2.37, "F": -0.7}, "mean_basin_volumes_Å3": {"Mg": 4.5, "Cr": 6.3, "F": 14.2}}, "ground_state": {"method": "r²SCAN+U", "program": "our DFT code", "energy_above_hull_meV_per_atom": 0, "magnetic_order": "ferromagnetic"}, "run_times": {"this_property": ["Our DFT code, r²SCAN+U single point with Bader charges (8 atoms, 8×8×8 k-mesh, spin-polarised): 33 s on 4 vCPUs (AMD EPYC)."]}}